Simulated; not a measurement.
{"formula": "Ga2GeS", "space_group": "I-42d", "property": "electronic permittivity and Born charges", "method": {"name": "HSE06 perturbation theory, with the ions held, on the structure from r²SCAN", "program": "dft", "known_error": "In our tests of HSE06 on 19 crystals without moments, the electronic permittivity was typically 2% from the measured one, and at worst 35% too low."}, "notes": ["Those differ slightly, which adds to the error of any difference between the runs, and can by itself fail a check.", "The indices and the reflectance, at normal incidence, hold well below the gap and above the vibrations, and the polarisability is by Clausius and Mossotti's relation. A single permittivity is a mean over directions, and the single index and the reflectance follow from the mean electronic permittivity. The principal indices are listed lowest first, and the birefringence is their spread.", "Tensors have x along a and y in the plane of a and b, and a Born tensor is that of the atom at its site's listed position, with a row for each direction of the field.", "The structure's stability wasn't tested in HSE06.", "The remaining notes are on the crystal's structure and ground state.", "The gap in r²SCAN is typically 20 to 30% too narrow, by our tests."], "caution": "Some of these results are doubtful; see the notes after them.", "structure": {"cell": {"a": 5.582, "c": 11.331}, "sites": [["Ga", "8d", 0.2438, 0.25, 0.125], ["Ge", "4a", 0, 0, 0], ["S", "4b", 0, 0, 0.5]], "relaxed_in": "r²SCAN", "starting_structure": "a calculated one from the Alexandria database"}, "values": {"electronic_permittivity": 10.3, "refractive_index": 3.21, "principal_refractive_indices": [3.169, 3.169, 3.297], "birefringence": 0.128, "reflectance_below_the_gap": 0.276, "electronic_polarisability_Å3_per_formula_unit": 15.9, "electronic_permittivity_tensor": [[10.0, 0, 0], [0, 10.0, 0], [0, 0, 10.9]], "born_charges_e": [{"site": "Ga", "mean": 2.13, "tensor": [[2.15, 0, 0], [0, 2.15, -0.27], [0, -0.09, 2.1]]}, {"site": "Ge", "mean": -0.95, "tensor": [[-0.99, -0.08, 0], [0.08, -0.99, 0], [0, 0, -0.86]]}, {"site": "S", "mean": -3.32, "tensor": [[-3.31, -0.11, 0], [0.11, -3.31, 0], [0, 0, -3.34]]}]}, "ground_state": {"method": "r²SCAN", "program": "dft", "energy_above_hull_meV_per_atom": 11, "magnetic_order": "none"}, "notes_on_the_results": {"notes": ["The field's k-mesh was a little too coarse. So HSE06's response is corrected by two thirds of the change that r²SCAN shows from that mesh to a converged one, since HSE06's electronic permittivity changed by about that share in our tests. Uncorrected, the mean electronic permittivity is 10.19.", "Where the gap without exact exchange is narrow or closed, as it is here, HSE06's electronic permittivity can be far off."]}, "run_times": {"this_property": ["HSE06 single point (8 atoms, 75 k-points): 22 s on 16 vCPUs (AMD EPYC).", "HSE06 DFPT permittivity and Born charges with their ground state, 2 runs (8 atoms): 7.6 min (75 k-points) and 29 min (243 k-points) on 32 vCPUs (AMD EPYC).", "r²SCAN DFPT permittivity and Born charges with their ground state (8 atoms, 75 k-points): 3.1 min on 4 vCPUs (AMD EPYC).", "r²SCAN DFPT permittivity and Born charges with their ground state (8 atoms, 243 k-points): 2.2 min on 16 vCPUs (AMD EPYC).", "r²SCAN DFPT permittivity and Born charges with their ground state (8 atoms, 147 k-points, 980-point k-mesh for the density and further k-points of its own for the field's response): 35 s on 16 vCPUs (AMD EPYC).", "Together these used 21 vCPU-hours."]}}